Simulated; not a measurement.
{"property": "capture of carriers at a defect's level", "host": "Hf₀.₅Zr₀.₅O₂ in hafnia's polar orthorhombic form, with Hf and Zr in alternate (001) planes", "formula": "HfZrO4", "space_group": "Pc", "defect": "Al on a site of Hf next to Al on a site of Zr", "symbol": "Al_Hf–Al_Zr", "level": "(0/-1)", "method": "Every value is calculated by DFT, and not measured, in our plane-wave PAW DFT code. Each is under its method's name: the screened hybrid HSE06; DD-r²SCAN, which is r²SCAN with a share of 1/ε∞ = 0.205 of unscreened exact exchange; the middle-range hybrid HISS; or plain r²SCAN, whose gap is too narrow. The cell has 144 sites, on r²SCAN's lattice, with one mean-value k-point and smooth cutoffs centred on 510 eV (HSE06 and HISS) and 540 eV (DD-r²SCAN and r²SCAN). Each charge's start came from a search of many sites, shapes and spins in r²SCAN and HSE06, on an earlier build. HSE06 relaxed those starts. To find two states that a downhill path joins, one charge's structure is then given the other charge and relaxed. Each method relaxed both states at those spins, and followed each along the line through the minima, with closed shells kept unpolarised. Lower electronic states were searched for at both minima's structures, and not at the other points. The points take a looser SCF tolerance than the default, which moved a test's energy by under 0.2 meV. Where the carrier leaves its orbital on the defect, the difference of the two curves is extended as a straight line. Levels have Kumagai and Oba's correction (Phys. Rev. B 89, 195205), and count from that method's own band edges. The ions beyond the cell are added, as a second vibration that a point charge displaces, to the relaxation energies, Huang–Rhys factors, light, barriers and cross-sections. Cross-sections follow Alkauskas, Yan and Van de Walle (Phys. Rev. B 90, 075202), on each method's anharmonic curves. All take HSE06's electron–phonon coupling with the bands within 26 meV of the edge, uncorrected for the cell's charge, and a point charge's Sommerfeld factor at HSE06's harmonic mean mass. That analysis is by our own code. There is no spin–orbit coupling, dispersion term, vibrational entropy or narrowing of the gap by vibrations.", "lab_check": {"result": "This kind missed most of the marks that were set before it was compared with measurements. Only its levels passed. The figures are HSE06's, mostly for Si, Ge and GaN, and no gate oxide or silicon nitride was checked.", "levels": "Passed in HSE06 and DD-r²SCAN, and missed in the other two. 55 of 57 were found, and missed by 0.13 eV on average (10% of the gap), and by up to 0.67. DD-r²SCAN's missed by 0.13, HISS's by 0.18 and r²SCAN's by 0.28. Differences within a host missed by 0.14 eV, which is 90% of their mean size, though those over 0.2 eV had the right sign in 93% of pairs. The only three in oxides (Ga₂O₃ and ZnO) were all about 0.4 eV too shallow (34 to 71% of their depth). HSE06's gaps of GaN and AlN are 8% too narrow, and the other hybrids' 5 to 16% too wide. Oxides' gaps may be further off.", "relaxation_energies": "Missed. 20 were too large by 0.17 eV on average (53% of the measured mean), as an offset and not a factor, and the other hybrids' were larger still. In GaN about 0.07 eV of that comes from how the measured ones are defined. Changes within a host were good to 28%, and those over 0.1 eV had the right sign in 96% of pairs. Ten phonon energies were 37% too low, largely as they leave out the ions beyond the cell.", "light": "Missed. All 16 energies were too low, by 0.45 eV on average (17%; DD-r²SCAN's missed by 12% and HISS's by 11%) and by up to 1.3 in ZnO, though changes over 0.2 eV within a host all had the right sign. Ten widths in GaN were within 11% on average, but their order was unreliable.", "cross_sections": "Missed badly. 30 of 44 got a value. The 16 that release under three times their relaxation energy were off by a median factor of 10, and by up to 10⁵. The other 14 were off by a median factor of about 6,000, and by up to 10¹⁰ or more, nearly all too low, as were all 7 at attractive centres.", "barriers": "Missed. The cross-sections' own had a value for only 11, which missed by 0.02 eV on average, or as much as their size. Of the 16 classical barriers on the curves, 8 were under 0.1 eV, and the rest were 0.12 to 2.3 eV. So a high barrier or a small cross-section here doesn't show that the real capture is slow."}, "known_error": "A random sample, of 69 levels of 25 defects, was repeated in HSE06 in a cell about twice as large, at one k-point. In gaps over 2 eV the levels moved by 0.3% of the gap on average, the relaxation energies by 1.5% of their mean and the barriers by 5% of theirs. In narrower gaps those were 1.3%, 7% and 27%, the last mostly in a few cases. Cross-sections typically moved under twofold, but at worst by over 10⁵ (in Ge). By the later, fuller set of those repeats, about one in nine distances between the minima, and one in seven Huang–Rhys factors, moved by 10% or more. Searching 26 crossings in all coordinates changed their barriers by about 20% of their mean, and lowered 5 by over 0.1 eV. In a small cell, VASP's HSE06 repeated 172 sums of the two relaxation energies to 0.3% of their mean in the wider gaps, and to 0.5% in the narrower. In one more it ended in another electronic state, and was 55% higher. A barrier that rests on an extended curve is rough. Searching 61 defects again, with three times the random moves, found a lower state at 7 of their 183 stable charges (4%).", "definitions": "Q is the mass-weighted distance along the straight line from the higher charge's minimum (x = 0) to the lower's (x = 1). A charge's relaxation energy is its energy at the other's structure above its own minimum. Its phonon energy is from the cell's curvature along Q about that minimum, and its Huang–Rhys factor counts the phonons in its relaxation. A barrier on the curves is the least classical energy at which the two states meet, with the carrier at its band's edge. Tunnelling or a crossing off the line can make a real activation energy far lower, and a repulsive centre's field adds to it. Marcus's is (released − λ)²/4λ, for the mean relaxation energy λ, where the two are within twofold. A capture is inverted if it releases more than the final charge's relaxation energy. Light's energies are vertical ones, between the level and that band's edge. They're given where they lie in the gap and both charges keep the carrier on the defect, and don't show that it glows. A width is at half height, for a Gaussian. It takes one vibration along the line for all those in the cell, and so is narrower than they would give wherever soft and stiff ones both take part. A cross-section is for direct capture by many phonons alone, into one final structure, and is the coefficient over √(3kT/m), with the density-of-states mass. It leaves out capture through excited or hydrogen-like states, other vibrations, Auger capture and light, so a real one can be far larger. The carrier is taken to be in its band, though many oxides trap holes by themselves. A host's atom between the sites, with an empty site beside it, has sometimes just swung aside by about 1 Å, with its bonds whole. A small v is a vacancy.", "notes_with_values_in_HSE06_unless_they_name_another_method": ["In this host HSE06 traps a hole with no defect, about 0.35 eV from its band's edge. So a defect binds one only by as much as its level is deeper than that.", "Some of these results are doubtful; see the notes after them."], "band_gap_eV": {"HSE06": 5.62, "DD-r²SCAN": 6.33, "HISS": 6.49, "r²SCAN": 4.47}, "level_above_valence_band_eV": {"HSE06": 1.72, "DD-r²SCAN": 1.84, "HISS": 2.22, "r²SCAN": 0.66}, "distance_between_the_minima_u½Å": {"HSE06": 5.08, "DD-r²SCAN": 5.12, "HISS": 5.32, "r²SCAN": 4.73}, "longest_move_of_an_atom_Å": {"HSE06": 0.83, "DD-r²SCAN": 0.84, "HISS": 0.89, "r²SCAN": 0.75}, "part_of_each_relaxation_energy_from_ions_beyond_the_cell_eV": 0.29, "states": [{"charge": 0, "net_spin_μB": 0, "structure_in_HSE06": "One O lies between the sites, with 1 O at 1.47 Å, 1 Al at 1.88 Å and 1 Zr at 2.35 Å. One Al lies 0.50 Å from a 7-fold site of Hf, with 6 O at 1.77 to 2.17 Å. One Al lies on a 7-fold site of Zr, with 6 O at 1.90 to 2.23 Å. A 3-fold site of O is empty, 1.04 Å from the O, 2.49 Å from the Al and 4.33 Å from the Al.", "relaxation_energy_eV": {"HSE06": 2.75, "DD-r²SCAN": 2.83, "HISS": 3.67, "r²SCAN": 1.38}, "phonon_energy_meV": {"HSE06": 68, "DD-r²SCAN": 68, "HISS": 75, "r²SCAN": 59}, "Huang_Rhys_factor": {"HSE06": 40.0, "DD-r²SCAN": 41.0, "HISS": 48.0, "r²SCAN": 22.0}}, {"charge": -1, "net_spin_μB": 1, "structure_in_HSE06": "One Al lies 0.39 Å from a 7-fold site of Hf, with 6 O at 1.85 to 1.99 Å. One Al lies on a 7-fold site of Zr, with 6 O at 1.90 to 2.16 Å. Those two atoms are 4.26 Å apart.", "relaxation_is_a_rough_one_from_an_extended_curve_in": "HSE06, HISS and r²SCAN", "relaxation_energy_eV": {"HSE06": 4.22, "DD-r²SCAN": 4.28, "HISS": 4.82, "r²SCAN": 3.87}, "phonon_energy_meV": {"HSE06": 28, "DD-r²SCAN": 31, "HISS": 33, "r²SCAN": 27}, "Huang_Rhys_factor": {"HSE06": 140.0, "DD-r²SCAN": 130.0, "HISS": 140.0, "r²SCAN": 140.0}}], "electron_capture": {"reaction": "Al_Hf–Al_Zr(0) + e⁻ → Al_Hf–Al_Zr(-1)", "centre": "neutral", "energy_released_eV": {"HSE06": 3.9, "DD-r²SCAN": 4.5, "HISS": 4.27, "r²SCAN": 3.8}, "barrier_rests_on_an_extended_curve_in": "HSE06, DD-r²SCAN, HISS and r²SCAN", "barrier_on_the_curves_eV": {"HSE06": 0.01, "DD-r²SCAN": 0.0, "HISS": 0.02, "r²SCAN": 0.0}, "Marcus's_barrier_eV": {"HSE06": 0.01, "DD-r²SCAN": 0.06, "HISS": 0.0}, "emitted_light_eV": {"DD-r²SCAN": 0.22}, "no_cross_section": "No usable electron–phonon coupling was obtained."}, "hole_capture": {"reaction": "Al_Hf–Al_Zr(-1) + h⁺ → Al_Hf–Al_Zr(0)", "centre": "attractive", "energy_released_eV": {"HSE06": 1.72, "DD-r²SCAN": 1.84, "HISS": 2.22, "r²SCAN": 0.66}, "Marcus's_barrier_eV": {"HSE06": 0.22, "DD-r²SCAN": 0.21, "HISS": 0.24}, "absorbed_light_that_frees_the_carrier_eV": {"DD-r²SCAN": 6.11}, "no_cross_section": "No usable electron–phonon coupling was obtained."}, "agreement_between_methods": {"the_level_lies": {"in the gap's lower half": "HSE06, DD-r²SCAN, HISS and r²SCAN"}, "the_lower_barrier_on_the_curves_is": {"the electron's": "HSE06, DD-r²SCAN, HISS and r²SCAN"}, "the_electron's_capture_is": {"not inverted": "HSE06, HISS and r²SCAN", "inverted": "DD-r²SCAN"}, "the_hole's_capture_is": {"not inverted": "HSE06, DD-r²SCAN, HISS and r²SCAN"}, "range_of_λ_among_the_hybrids_as_percent_of_its_mean": 20}, "atoms_in_HSE06": {"orbital_that_takes_the_carrier": "By Löwdin's projections at x = 0.43 and one k-point, which can make like atoms differ, it has 48% on O1 (mostly p) and 36% on O2 (mostly p), and 2% on the half of the atoms that is furthest from the defect.", "bonds_and_near_distances_that_change_most_Å_from_0_to_-1": ["O2–O1 1.468 → 2.451", "O1–Hf1 3.308 → 2.428", "O2–Zr1 2.965 → 3.214", "O2–Al1 2.168 → 1.951", "Zr2–O2 2.313 → 2.169", "O2–Hf2 2.177 → 2.046"], "columns": "atom | place at x = 0, in Å from the defect's middle | move to x = 1, in Å | moments at x = 0 and 1, in μB | Bader charges likewise", "nearest_atoms": ["Al1 | 1.20 -0.95 -0.06 | 0.02 0.17 -0.10 | 0.00 0.01 | 2.59 2.59", "Al2 | -2.19 -0.58 2.29 | -0.03 0.01 0.04 | 0.00 0.00 | 2.59 2.59", "O1 | 0.97 0.55 -1.15 | -0.82 0.08 0.11 | 0.00 0.78 | -0.80 -0.93", "O2 | 2.43 0.46 -1.15 | 0.14 -0.14 0.11 | 0.00 0.10 | -0.82 -1.41", "O3 | -0.14 -1.89 0.60 | 0.03 0.04 -0.06 | 0.00 0.00 | -1.46 -1.43", "O4 | 2.34 -2.04 0.95 | 0.00 0.04 -0.03 | 0.00 0.00 | -1.46 -1.44", "O5 | -2.64 0.31 3.91 | 0.01 0.01 0.05 | 0.00 0.00 | -1.48 -1.48", "O6 | -1.19 0.82 1.46 | -0.04 0.02 0.08 | 0.00 0.00 | -1.47 -1.47", "O7 | 1.48 0.22 1.43 | -0.02 0.05 -0.01 | 0.00 0.01 | -1.44 -1.44", "O8 | 1.92 -1.99 -1.54 | -0.04 -0.01 -0.03 | 0.00 0.00 | -1.48 -1.47", "O9 | -2.88 -1.86 0.98 | 0.00 -0.01 -0.01 | 0.00 0.00 | -1.48 -1.48", "O10 | -0.81 -1.63 3.23 | 0.01 0.01 -0.01 | 0.00 0.00 | -1.48 -1.48", "O11 | -3.75 0.39 1.43 | -0.03 -0.04 0.05 | 0.00 0.00 | -1.43 -1.44", "O12 | -0.68 3.02 -1.57 | -0.01 0.14 -0.01 | 0.00 0.00 | -1.41 -1.40", "Zr1 | 0.68 1.99 -2.98 | -0.07 0.00 0.03 | 0.00 0.00 | 2.73 2.73", "Hf1 | -1.86 1.97 -0.17 | 0.12 -0.06 -0.03 | 0.00 0.00 | 2.75 2.76", "O13 | -2.48 0.33 -1.14 | -0.04 -0.01 0.00 | 0.00 0.05 | -1.38 -1.36", "Zr2 | 3.21 -0.75 -2.96 | -0.04 0.06 0.10 | 0.00 0.00 | 2.74 2.74", "Hf2 | 3.59 2.12 -0.34 | -0.05 -0.12 -0.02 | 0.00 0.00 | 2.77 2.77"]}, "curves_in_HSE06": {"columns": "x | Q in u½Å | the cell's energy in eV above its own minimum, of Al_Hf–Al_Zr(0) | of Al_Hf–Al_Zr(-1). Brackets mark a point that the curve leaves out, as one charge's electrons are changing their state there or before it, and a dash one that wasn't obtained.", "points": ["-0.33 | -1.70 | 2.665 | –", "-0.26 | -1.35 | 1.453 | –", "-0.19 | -0.96 | 0.635 | –", "-0.13 | -0.64 | 0.249 | (4.206)", "0.00 | 0.00 | 0.000 | (3.733)", "0.14 | 0.73 | 0.205 | 2.544", "0.29 | 1.45 | 0.655 | 1.483", "0.43 | 2.18 | 1.183 | 0.789", "0.57 | 2.90 | 1.676 | 0.377", "0.71 | 3.63 | 2.058 | 0.151", "0.86 | 4.36 | 2.308 | 0.039", "1.00 | 5.08 | 2.462 | 0.000", "1.28 | 6.49 | (2.746) | 0.238", "1.43 | 7.25 | (3.064) | 0.628", "1.61 | 8.18 | (3.796) | 1.440", "1.78 | 9.04 | – | 2.684"]}, "host_crystal": {"primitive_cell_Å": ["0.0000 5.0511 0.0000", "-0.0077 0.0000 5.0781", "5.2654 0.0000 -0.0080"], "supercell_matrix": [[-2, 1, -1], [1, -2, -1], [-1, -2, 1]], "nearest_image_Å": 12.5, "means_over_directions_in_r²SCAN": {"optical_permittivity": 4.88, "static_permittivity": 23.6, "mean_longitudinal_optical_phonon_meV": 83}, "masses_of_one_band_and_valley_in_HSE06": {"electron": {"density_of_states": 1.8, "harmonic_mean": 1.8}, "hole": {"density_of_states": 2.5, "harmonic_mean": 1.7}}}, "notes_on_the_results": {"notes_with_values_in_HSE06_unless_they_name_another_method": ["This Al_Hf–Al_Zr(0) lies 0.20 eV above the lowest that was found at that charge, and so is metastable. The level between the two charges' lowest states is at 1.92 eV from the valence band's edge.", "At the other charge's structure Al_Hf–Al_Zr(0) has a lower electronic state than the one whose values are given: by 0.84 eV in HSE06 (net spin 2 μB), 1.05 eV in DD-r²SCAN (net spin 2 μB), 1.41 eV in HISS (net spin 2 μB) and 0.42 eV in r²SCAN (net spin 2 μB).", "Al_Hf–Al_Zr(-1) is never the lowest charge (a negative U), by at least 0.40 eV: 0 and -2 are equal at 1.51 eV from the valence band's edge.", "In HSE06, DD-r²SCAN, HISS and r²SCAN an atom moves by over 0.6 Å, so one straight vibration describes the change only roughly.", "In DD-r²SCAN the carrier changes its orbital on the defect between the minima. The curves keep to one orbital, so barriers beyond that change are less sure.", "In r²SCAN the relaxation energy of Al_Hf–Al_Zr(0) is from a calculated point that the curves leave out, where the carrier has partly spread. The extended curve passes above it, at 1.67 eV, since the spreading lowers that point and the extension can overshoot."]}, "run_times": ["HSE06 relaxation and search for lower electronic states in our DFT code, 4 runs (144 atoms): 32 to 54 s each on one H100.", "HSE06 in our DFT code: both charges' relaxations, the points of both curves, and the searches for lower electronic states (144 atoms): 280 s on one H100.", "HSE06 relaxation of the perfect supercell, and band edges in the primitive cell, in our DFT code (144 atoms): 24 s on one H200.", "HSE06 electron–phonon couplings with the band edges in our DFT code (144 atoms): 58 s on one H100.", "DD-r²SCAN in our DFT code: both charges' relaxations, the points of both curves, and the searches for lower electronic states (144 atoms): 353 s on one H100.", "DD-r²SCAN relaxation of the perfect supercell, and band edges in the primitive cell, in our DFT code (144 atoms): 24 s on one H200.", "HISS in our DFT code: both charges' relaxations, the points of both curves, and the searches for lower electronic states (144 atoms): 454 s on one H100.", "HISS relaxation of the perfect supercell, and band edges in the primitive cell, in our DFT code (144 atoms): 34 s on one H200.", "r²SCAN in our DFT code: both charges' relaxations, the points of both curves, and the searches for lower electronic states (144 atoms): 1,029 s on 32 vCPUs (Intel Xeon 6975P-C).", "r²SCAN relaxation of the perfect supercell, and band edges in the primitive cell, in our DFT code (144 atoms): 17 s on 32 vCPUs (AMD EPYC)."]}